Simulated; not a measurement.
{"formula": "K3TlAc2O6", "space_group": "C2/m", "property": "orbital make-up of the electronic states", "method": {"name": "r²SCAN, with Löwdin's projections of the states", "program": "our DFT code", "known_error": "In our tests on 61 crystals, our DFT code and VASP agreed within 0.05 eV on a centre and 1 point on a share nine times in ten, but another choice of orbitals often changes a share by 10 to 60% of itself, and typically moves a centre by 0.1 eV, or by 0.3 for an early metal's d and 0.7 for a metal's p."}, "notes": ["Our DFT code projects the states on free atoms' orbitals, made orthogonal by Löwdin's method, and our own script averages over energy, so counts and shares are approximate.", "A shell's centre is the mean energy of the middle 80% of its filled states, over all its element's atoms, and its marks are the means around their 10% and 90% points. Its count includes its share of the bonds, so a formally empty shell has one too.", "What a shell has below the lowest energy that is counted, as in the 2s bands of N, O and F, is left out, so its count can be short.", "Energies are from the valence-band top, and states are counted down to −12 eV, or −17 for K 3p and Tl 6s. A shell may have gaps between its marks, so its centre is a mean and needn't be a level. Weight in a distant band can pull a mark far out, and the centre too.", "The shares of the highest filled and the lowest empty state are means over any states that are degenerate with them. Those within 0.3 eV can differ, since a flatter band nearby can outweigh that state.", "The d shell of Ac is wide enough to take in part of the neighbours' states, so its weight in the filled states can be too high.", "The f shell of Ac is empty in the free atom, so its count is mixed in from other states, and its weight in the filled states depends much on the projection.", "These states are calculated without spin–orbit coupling, which would split Tl 6p.", "The remaining notes are on the crystal's structure and ground state.", "The gap in r²SCAN is typically 20 to 30% too narrow, by our tests.", "With spin–orbit coupling a gap in r²SCAN is usually too narrow, so it needn't be nearer the real one than the gap without."], "caution": "Some of these results are doubtful; see the notes after them.", "structure": {"cell": {"a": 6.41, "b": 11.115, "c": 6.627, "beta": 108.45}, "sites": [["K", "2a", 0, 0, 0], ["K", "4g", 0, 0.344, 0], ["Tl", "2d", 0, 0.5, 0.5], ["Ac", "4h", 0, 0.1673, 0.5], ["O", "4i", 0.2473, 0, 0.6995], ["O", "8j", 0.225, 0.3416, 0.702]], "relaxed_in": "r²SCAN", "starting_structure": "a calculated one from the Alexandria database"}, "values": {"filled_shells": {"K 3p": {"electrons_per_atom": 5.9, "centre_eV": -12.46, "lower_mark_eV": -12.7, "upper_mark_eV": -12.2}, "Tl 6s": {"electrons_per_atom": 0.8, "centre_eV": -4.83, "lower_mark_eV": -5.0, "upper_mark_eV": -4.8}, "Tl 6p": {"electrons_per_atom": 0.7, "centre_eV": -2.04, "lower_mark_eV": -2.4, "upper_mark_eV": -1.1}, "Ac 6d": {"electrons_per_atom": 1.1, "centre_eV": -1.65, "lower_mark_eV": -3.9, "upper_mark_eV": -0.5}, "Ac 5f": {"electrons_per_atom": 0.5, "centre_eV": -1.24, "lower_mark_eV": -5.5, "upper_mark_eV": -0.3}, "O 2p": {"electrons_per_atom": 4.9, "centre_eV": -1.04, "lower_mark_eV": -2.5, "upper_mark_eV": -0.2}}, "shares_within_0.3_eV_of_the_valence_band_top_percent": {"O 2p": 88, "Ac 6d": 2, "Ac 5f": 2, "the rest": 8}, "shares_within_0.3_eV_of_the_conduction_band_bottom_percent": {"O 2p": 29, "Tl 6s": 25, "Ac 6d": 4, "Ac 5f": 1, "the rest": 41}, "shares_of_the_highest_filled_state_percent": {"O 2p": 89, "Ac 5f": 2, "Ac 6d": 1, "the rest": 8}, "shares_of_the_lowest_empty_state_percent": {"O 2p": 25, "Tl 6s": 22, "Ac 6d": 4, "the rest": 49}}, "ground_state": {"method": "r²SCAN", "program": "our DFT code", "energy_above_hull_meV_per_atom": 48, "magnetic_order": "none"}, "notes_on_the_results": {"notes": ["The highest energy at which K 3p holds most of the states is −12.27 eV, with no empty range between that and the next filled states.", "The rest of the states lies in shells that aren't named, such as most elements' outer s, or in no orbital, as between the atoms. At the conduction-band bottom it is so large that the named shells are a poor description. Most metals' empty p shells aren't projected on, so their neighbours' counts and shares take in part of that weight."]}, "run_times": {"this_property": ["Our DFT code, r²SCAN single point with density of states (12 atoms, 100 k-points, 1,089-point k-mesh for the density of states): 40 s on 16 vCPUs (Intel Xeon)."]}}